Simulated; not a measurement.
{"formula": "Ag5GaAl2", "space_group": "Pbam", "property": "Bader charges", "method": {"name": "r²SCAN, with Bader's analysis of the density", "program": "our DFT code", "known_error": "In our tests on over 100 crystals, our DFT code's and VASP's mean charges of an element differed by 0.01 e in the median, and by about 0.3 e at most, in perchlorates, where our DFT code's match a calculation with all the electrons."}, "notes": ["A Bader charge is not an oxidation state: in a salt it's usually smaller, and in an alloy it also counts how the atoms share the space.", "Our own script averages the atoms' charges, and gives any maximum of the density on a bond between two like atoms of a non-metal or metalloid to those atoms.", "Electrons between the atoms, as in an electride, count as an atom's unless the density has a maximum there."], "structure": {"cell": {"a": 5.743, "b": 11.468, "c": 4.016}, "sites": [["Ag", "2a", 0, 0, 0], ["Ag", "4g", 0.0079, 0.2541, 0], ["Ag", "4h", 0.2404, 0.6197, 0.5], ["Ga", "2c", 0, 0.5, 0], ["Al", "4h", 0.2394, 0.8697, 0.5]], "relaxed_in": "r²SCAN", "starting_structure": "a calculated one from the Alexandria database"}, "values": {"mean_charges_e": {"Ag": -0.39, "Ga": -0.03, "Al": 0.99}, "mean_basin_volumes_Å3": {"Ag": 18.4, "Ga": 16.4, "Al": 11.9}}, "ground_state": {"method": "r²SCAN", "program": "our DFT code", "energy_above_hull_meV_per_atom": 59, "magnetic_order": "none"}, "run_times": {"this_property": ["Our DFT code, r²SCAN single point with Bader charges (16 atoms, 324 k-points): 14 s on 16 vCPUs (AMD EPYC)."]}}